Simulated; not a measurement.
{"formula": "Dy2InGe2", "space_group": "P4/mbm", "property": "electric field gradients and quadrupole couplings", "method": {"name": "r²SCAN", "program": "our DFT code", "known_error": "In our tests on 74 crystals, 83 quadrupole couplings of various elements lay typically 10% from the measured ones, and within 25% four times in five, though small ones can be far off."}, "notes": ["The gradients are for atoms at rest. Vzz is the tensor's principal value of largest size. A coupling is the size of eQVzz/h, for the isotope's tabulated quadrupole moment Q (Stone, IAEA, INDC(NDS)-0833, 2021).", "Spin–orbit coupling is left out, which can move the gradients at and beside In. In our tests it moved some heavy elements' by next to nothing, and Bi's in Bi₂Se₃ by over half.", "In our tests on five metals of lanthanides with 4f in the core, each relaxed in both codes, our DFT code's and VASP's gradients at atoms other than the lanthanide and Pt differed by up to a quarter, and small ones and their asymmetries by more.", "Any hyperfine field from the 4f moments of Dy is left out.", "The remaining notes are on the crystal's structure and ground state.", "Dy is calculated as trivalent, with its 4f electrons held in the core, so their moment and levels are left out. Its PAW file is pslibrary's, regenerated with an added f projector that was set by agreement with VASP."], "caution": "Some of these results are doubtful; see the notes after them.", "structure": {"cell": {"a": 7.34, "c": 4.18}, "sites": [["Dy", "4g", 0.1787, 0.6787, 0], ["In", "2b", 0, 0, 0.5], ["Ge", "4h", 0.3791, 0.8791, 0.5]], "relaxed_in": "r²SCAN", "starting_structure": "a measured one from the Crystallography Open Database"}, "values": {"sites": {"Dy": {"Vzz_1e21_V_per_m2": null}, "In": {"Vzz_1e21_V_per_m2": -7.69, "asymmetry": 0.0, "Vzz_axis": "along c", "isotope": "115In", "quadrupole_coupling_size_MHz": 144, "highest_NQR_line_MHz": 23.9}, "Ge": {"Vzz_1e21_V_per_m2": -11.4, "asymmetry": 0.16, "isotope": "73Ge", "quadrupole_coupling_size_MHz": 54.2, "highest_NQR_line_MHz": 9.01}}}, "ground_state": {"method": "r²SCAN", "program": "our DFT code", "energy_above_hull_meV_per_atom": 0, "magnetic_order_without_4f_moments": "none"}, "notes_on_the_results": {"notes": ["In 10²¹ V/m², Vzz comes out as +10.6 (asymmetry 0.41) at Dy. That isn't given as a value, since the 4f electrons are frozen as a round shell, which leaves out their own gradient.", "By Löwdin's projections, In's p orbital along the axis of Vzz holds 0.84 electrons, and the two across it 0.62 each on average. These counts move charge from anions to cations, so they compare only between sites with like neighbours, and to about 0.03 electron. In our tests such counts followed large changes of a gradient, but not always those of about 10%.", "At Ge, a coarser mesh of k-points may change the gradient by up to a quarter, or by 0.04 × 10²¹ V/m² where it is small."]}, "run_times": {"this_property": ["Our DFT code, r²SCAN single point with electric field gradients (10 atoms, 1,782 k-points): 16 s on 16 vCPUs (AMD EPYC).", "Our DFT code, r²SCAN single point with electric field gradients (10 atoms, 792 k-points): 32 s on 4 vCPUs (AMD EPYC).", "Our DFT code, r²SCAN single point (10 atoms, 384 k-points): 25 s on 4 vCPUs (AMD EPYC).", "Together these used 8.1 vCPU-minutes."]}}